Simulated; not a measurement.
{"film": "amorphous ZrO₂", "guest": "Pd", "charge": "+1", "method": "Plane-wave PAW DFT in our DFT code, at Γ, in fixed periodic cells with one added atom of the guest. Many starts were proposed by a learned potential, and r²SCAN found every structure here, with a cutoff of 330 eV, coarse grids and a held total spin. Energies are single points at those structures, with a free spin and the program's search for lower electronic states, in r²SCAN, r²SCAN+rVV10 and PBEsol at 570 eV, and in HSE06 and DD-PBE0 at 510 eV. (The cutoffs are smooth, and the program's warnings quote their upper ends, 10% higher.) Another method may prefer another site, spin or path than r²SCAN's. DD-PBE0 is PBE0 with 1/ε∞ of exact exchange, here 0.22. A full shell with a wide gap was tested for a magnetic state only in r²SCAN. There is no spin–orbit coupling, and no thermal or zero-point term. A cell's highest filled and lowest empty Kohn–Sham levels are given where they lie at the guest, shifted for its images, which can put them outside the gap.", "cells": "The film is modelled by 6 periodic cells, with no surface, which were chosen from 12 for a low energy and a wide gap. First the learned potential PET-MAD-S 1.6 quenched them from the melt at a median rate of about 70 K/ps, with springs to keep hot anions from pairing. r²SCAN, in an earlier build of our DFT code, then aged each by keeping whichever of over 100 local disturbances lowered it, and r²SCAN+rVV10 relaxed it to zero stress. This record uses 3 of them.", "check_against_measurements": "This film and charge haven't been checked. In the method's main check, which it missed, singly charged ions' barriers in SiO₂ and As₂Se₃ were about a quarter too low. Six looser comparisons were from 56% too low to 31% too high, and four disputed or doubtful measurements were missed by factors of 2 to 9.", "known_errors": "Cells' barriers scatter by a median 21% of their mean. A missed chain leaves a barrier too high, and a missed site too low. Searched twice as hard from another seed, 11 barriers under 2.8 eV moved by a mean of 7% (37% at worst). Higher ones are usually too high: 11 moved by a mean of 12% (39% at worst), mostly downwards. The RPA, at r²SCAN's structures, differed from 113 full shells' barriers by a mean of 4%, and VASP's r²SCAN from 14 barriers by 1%. In cells four times as large, 9 barriers at charge +1 moved by a mean of 1.4%, and 3 other saddles weren't found again. Real films have rarer and deeper traps, and other defects, than a few small cells do.", "film_alone": {"atoms_in_a_cell": {"O": 72, "Zr": 36}, "density_g_per_cm3": 5.51, "r²SCAN_permittivity_at_Γ_as_a_median_of_three_cells": {"static": 21.48, "optical": 4.61}, "gap_at_Γ_eV": {"r²SCAN": 4.1, "r²SCAN+rVV10": 4.09, "PBEsol": 3.59, "HSE06": 5.17, "DD-PBE0": 5.66}}, "definitions": "A cell's barrier is the highest top on the lowest chain of hops found that takes the guest from its lowest site to a site at least 10 Å away, and counts from the lowest site. The search, in r²SCAN, pulled the guest from the low sites in many directions, ran elastic bands between some of them, converged the saddles that mattered, and relaxed to both sides of each. The other methods were run only at the first site and r²SCAN's one or two highest tops, so they can miss their own highest. It's that atom's own barrier, with no field and no other defect. The charge is the whole cell's, and the barrier has no correction for its images. The film's strain energy is that of its atoms as they stand, with the guest taken away, over the untouched film. Its lasting change compares the last site with the first, each emptied and relaxed. Two of the film's atoms count as bonded up to 0.33 Å over their covalent radii's sum, unless both are Si, Ge, B or P and they share two or more N, O or C neighbours. A bond is listed as broken or made only if their distance also changes by over 0.5 Å, and a metal's contacts with metals, Si or Ge aren't listed.", "this_charge's_mean_energy_over_the_stablest_at_mid-gap_eV": {"r²SCAN": 0.05, "HSE06": 0.18}, "mean_barrier_eV": {"r²SCAN": 2.53, "r²SCAN+rVV10": 2.52, "PBEsol": 2.21, "HSE06": 2.61, "DD-PBE0": 2.6}, "methods_spread_percent_of_r²SCAN's": 16, "methods_agree_on_the_cells'_order": true, "rates": {"about": "log₁₀ of the rate a second of such a move, from each method's mean barrier, with an assumed prefactor of 10¹³ a second, no field, and the film and the charge unchanged. An error of 0.2 eV is 1.5 powers of ten at 400 °C.", "100 °C": {"r²SCAN": -21.2, "r²SCAN+rVV10": -21.0, "PBEsol": -16.8, "HSE06": -22.3, "DD-PBE0": -22.1, "r²SCAN's_slowest_and_fastest_cells": [-24.7, -19.3]}, "400 °C": {"r²SCAN": -5.9, "r²SCAN+rVV10": -5.9, "PBEsol": -3.5, "HSE06": -6.5, "DD-PBE0": -6.5, "r²SCAN's_slowest_and_fastest_cells": [-7.9, -4.9]}}, "by_cell": {"cell 1": {"search": "197 pulls and 15 bands met 69 sites and 14 converged saddles, in 4,874 force calls, of which the last 3,782 gained little or nothing.", "barrier_eV": {"r²SCAN": 2.79, "r²SCAN+rVV10": 2.76, "PBEsol": 2.53, "HSE06": 3.0, "DD-PBE0": 2.96}, "r²SCAN": {"lowest_site": {"film's_bonds_changed": "none", "neighbours_Å": "O 2.13, O 2.16, O 2.34, O 2.45, O 2.52, O 2.64", "guest's_Bader_charge_e": 0.57, "cell's_moment_μB": 1.0, "guest's_Hirshfeld_moment_μB": 0.72, "highest_filled_level": {"over_the_film's_valence_edge_eV": 1.28, "share_on_the_guest": 0.53}, "lowest_empty_level": {"over_the_film's_valence_edge_eV": 2.85, "share_on_the_guest": 0.64}, "film's_strain_energy_eV": 0.5, "atoms_within_3.6_Å_of_the_guest_xyz": "O 1.24 -1.54 0.79; O -1.04 1.59 -1.04; O 1.82 0.99 1.09; O -1.71 -1.73 -0.25; O -1.94 0.55 1.51; O -0.45 -0.41 -2.57; Zr 2.73 -0.45 -0.22; O 2.13 1.34 -1.52; Zr 1.73 -0.48 2.66; Zr 0.60 2.91 -1.38; Zr -0.18 -3.28 0.08; Zr -2.22 2.40 0.49; Zr -2.63 -1.41 1.67; O 2.50 -1.14 -2.10; Zr -2.44 0.34 -2.46; O 0.51 -2.93 -1.87; Zr 1.44 0.32 -3.27"}, "highest_top": {"distance_from_the_lowest_site_Å": 5.7, "film's_bonds_changed_since_then": {"broken": {"Zr–O": 3}, "made": {"Zr–O": 2}}, "neighbours_Å": "O 1.96, O 2.00, O 2.28, Zr 2.79", "guest's_Bader_charge_e": 0.45, "cell's_moment_μB": 1.0, "guest's_Hirshfeld_moment_μB": 0.63, "highest_filled_level": {"over_the_film's_valence_edge_eV": 0.53, "share_on_the_guest": 0.44}, "lowest_empty_level": {"over_the_film's_valence_edge_eV": 1.77, "share_on_the_guest": 0.59}, "film's_strain_energy_eV": 2.95, "atoms_within_3.6_Å_of_the_guest_xyz": "O 1.43 -1.24 0.51; O -1.68 0.89 -0.61; O 0.88 1.88 0.95; Zr -2.62 -0.35 0.72; Zr 0.59 0.73 -2.62; O 0.02 2.46 -1.58; O -2.21 -1.86 -0.61; Zr -1.17 2.69 0.34; O 2.39 0.80 -1.59; O 0.48 -0.66 2.90; Zr 0.55 -2.44 1.88; Zr 2.83 1.38 0.29; O -1.48 -2.11 1.84; O -1.90 0.42 2.56; Zr 2.21 -2.12 -1.13; O -1.14 -0.83 -3.02; O 1.43 -1.29 -3.01"}, "hops": [{"top_eV": 1.54, "neighbours_at_the_top_Å": "O 2.04, O 2.26, O 2.37, O 2.49, Zr 2.75, Zr 3.07", "next_site_eV": 1.25, "neighbours_there_Å": "O 2.07, O 2.18, O 2.29, O 2.47, O 2.65", "guest_moves_Å": 2.6, "film's_largest_move_Å": 0.4, "lesser_sites_passed": 1}, {"top_eV": 2.21, "neighbours_at_the_top_Å": "O 2.07, O 2.16, O 2.33, O 2.45, O 2.55, Zr 2.73, Zr 2.90", "next_site_eV": 1.96, "neighbours_there_Å": "O 2.07, O 2.09, O 2.20, O 2.27, Zr 2.83", "guest_moves_Å": 1.6, "film's_largest_move_Å": 0.8}, {"top_eV": 2.79, "neighbours_at_the_top_Å": "O 1.96, O 2.00, O 2.28, Zr 2.79", "next_site_eV": 0.94, "neighbours_there_Å": "O 2.07, O 2.14, O 2.19, O 2.31, O 2.59, Zr 2.68", "guest_moves_Å": 4.7, "film's_largest_move_Å": 0.9, "lesser_sites_passed": 3}, {"top_eV": 1.18, "neighbours_at_the_top_Å": "O 2.24, O 2.27, O 2.30, O 2.49, O 2.60, Zr 2.94", "next_site_eV": 0.75, "neighbours_there_Å": "O 2.14, O 2.14, O 2.14, O 2.26", "guest_moves_Å": 2.1, "film's_largest_move_Å": 0.1, "lesser_sites_passed": 1}], "film's_bonds_changed_at_the_end": "none", "lasting_change_in_the_film_eV": 0.0}}, "cell 2": {"search": "6 paths that a learned potential proposed, 303 pulls and 16 bands met 63 sites and 17 converged saddles, in 6,925 force calls, of which the last 3,610 gained little or nothing.", "barrier_eV": {"r²SCAN": 2.39, "r²SCAN+rVV10": 2.4, "PBEsol": 2.03, "HSE06": 2.38, "DD-PBE0": 2.38}, "r²SCAN": {"lowest_site": {"film's_bonds_changed": "none", "neighbours_Å": "O 2.09, O 2.11, O 2.29", "guest's_Bader_charge_e": 0.55, "cell's_moment_μB": 1.0, "guest's_Hirshfeld_moment_μB": 0.73, "highest_filled_level": {"over_the_film's_valence_edge_eV": 0.87, "share_on_the_guest": 0.69}, "lowest_empty_level": {"over_the_film's_valence_edge_eV": 2.2, "share_on_the_guest": 0.66}, "film's_strain_energy_eV": 0.58, "atoms_within_3.6_Å_of_the_guest_xyz": "O -1.24 -0.87 -1.45; O 0.91 -0.15 1.90; O -0.50 2.21 0.31; O 2.76 0.00 -0.54; Zr 0.30 -2.12 2.07; O -2.96 0.21 0.68; Zr -2.41 -1.88 0.00; O 1.07 -0.14 -2.97; O -0.58 -3.11 0.45; Zr -2.08 1.93 1.53; Zr 2.86 0.14 1.52; O -1.61 -1.45 2.52; O 1.57 2.45 -1.75; O 1.32 -2.58 -1.86; Zr -1.03 -0.31 -3.33; O 2.05 -2.68 1.15"}, "highest_top": {"distance_from_the_lowest_site_Å": 7.9, "film's_bonds_changed_since_then": {"broken": {"Zr–O": 1}, "made": {"Zr–O": 4}}, "neighbours_Å": "O 2.01, O 2.08, O 2.33, Zr 2.48, O 2.48, O 2.50", "guest's_Bader_charge_e": 0.62, "cell's_moment_μB": 1.0, "guest's_Hirshfeld_moment_μB": 0.67, "highest_filled_level": {"over_the_film's_valence_edge_eV": 1.02, "share_on_the_guest": 0.48}, "lowest_empty_level": {"over_the_film's_valence_edge_eV": 2.26, "share_on_the_guest": 0.61}, "film's_strain_energy_eV": 2.46, "atoms_within_3.6_Å_of_the_guest_xyz": "O -0.21 -0.87 1.79; O 0.34 1.23 -1.65; O -1.13 -1.33 -1.55; Zr 0.99 2.24 0.37; O 0.98 -2.26 -0.24; O 2.37 0.66 0.43; Zr -0.95 -2.63 0.96; O -0.91 2.53 1.32; Zr -1.44 -0.02 -3.09; O 1.36 2.12 2.32; O -2.85 -1.94 0.22; Zr 0.54 -2.61 -2.24"}, "hops": [{"top_eV": 2.34, "neighbours_at_the_top_Å": "O 2.13, O 2.15, O 2.15, O 2.21, Zr 2.68", "next_site_eV": 1.37, "neighbours_there_Å": "O 2.02, O 2.08, O 2.12, Zr 2.81", "guest_moves_Å": 6.4, "film's_largest_move_Å": 0.4, "lesser_sites_passed": 4}, {"top_eV": 2.39, "neighbours_at_the_top_Å": "O 2.01, O 2.08, O 2.33, Zr 2.48, O 2.48, O 2.50", "next_site_eV": 1.16, "neighbours_there_Å": "O 2.04, O 2.09, O 2.24, O 2.44, Zr 3.07", "guest_moves_Å": 4.4, "film's_largest_move_Å": 0.6, "lesser_sites_passed": 4}], "film's_bonds_changed_at_the_end": {"made": {"Zr–O": 1}}, "lasting_change_in_the_film_eV": 0.0}}, "cell 3": {"search": "544 pulls and 20 bands met 112 sites and 17 converged saddles, in 11,488 force calls, of which the last 3,969 gained little or nothing.", "barrier_eV": {"r²SCAN": 2.4, "r²SCAN+rVV10": 2.39, "PBEsol": 2.06, "HSE06": 2.45, "DD-PBE0": 2.44}, "r²SCAN": {"lowest_site": {"film's_bonds_changed": "none", "neighbours_Å": "O 2.12, O 2.16, O 2.28, O 2.39", "guest's_Bader_charge_e": 0.55, "cell's_moment_μB": 1.0, "guest's_Hirshfeld_moment_μB": 0.73, "highest_filled_level": {"over_the_film's_valence_edge_eV": 1.19, "share_on_the_guest": 0.54}, "lowest_empty_level": {"over_the_film's_valence_edge_eV": 2.85, "share_on_the_guest": 0.65}, "film's_strain_energy_eV": 0.51, "atoms_within_3.6_Å_of_the_guest_xyz": "O -0.13 0.71 1.99; O -0.03 -0.76 -2.02; O -1.22 1.93 -0.12; O 0.17 -2.37 0.28; Zr -1.42 -2.11 -1.25; O 1.50 2.63 -0.21; O -2.83 -0.45 -1.02; O 2.95 0.53 0.94; Zr -0.11 2.77 -1.63; Zr 1.57 1.94 2.03; Zr -1.89 1.95 1.99; O -2.37 -2.35 0.56; O 3.00 -1.76 -0.68; Zr 3.14 1.47 -0.96; O 1.48 1.78 -2.75"}, "highest_top": {"distance_from_the_lowest_site_Å": 4.6, "film's_bonds_changed_since_then": {"broken": {"Zr–O": 4}, "made": {"Zr–O": 3}}, "neighbours_Å": "O 2.06, O 2.09, O 2.16, O 2.62, Zr 2.83", "guest's_Bader_charge_e": 0.46, "cell's_moment_μB": 1.0, "guest's_Hirshfeld_moment_μB": 0.64, "highest_filled_level": {"over_the_film's_valence_edge_eV": 1.1, "share_on_the_guest": 0.49}, "lowest_empty_level": {"over_the_film's_valence_edge_eV": 2.51, "share_on_the_guest": 0.58}, "film's_strain_energy_eV": 2.71, "atoms_within_3.6_Å_of_the_guest_xyz": "O 0.52 1.57 1.23; O -0.22 -1.22 -1.69; O -1.74 0.78 -1.01; O 2.32 0.59 -1.08; Zr 1.01 2.27 -1.37; O 1.93 -1.40 1.71; Zr -1.13 -2.68 -0.66; Zr -0.88 1.05 2.70; O 0.40 0.97 -2.89; Zr 3.07 -0.73 0.25; O -0.53 -1.02 3.07; O 2.42 -1.96 -1.18; O -2.53 1.59 1.52; O -0.70 -3.03 1.29; Zr 1.71 -0.66 -2.83; Zr -1.89 -0.31 -2.78; O -3.02 -1.64 0.17; Zr -3.43 0.48 0.07"}, "hops": [{"top_eV": 2.2, "neighbours_at_the_top_Å": "O 2.05, O 2.08, O 2.29, O 2.47, Zr 2.59", "next_site_eV": 1.08, "neighbours_there_Å": "O 2.20, O 2.21, O 2.33, O 2.33", "guest_moves_Å": 4.0, "film's_largest_move_Å": 0.2}, {"top_eV": 2.4, "neighbours_at_the_top_Å": "O 2.06, O 2.09, O 2.16, O 2.62, Zr 2.83", "next_site_eV": 0.94, "neighbours_there_Å": "O 2.07, O 2.11, O 2.41, O 2.62", "guest_moves_Å": 2.2, "film's_largest_move_Å": 1.8, "lesser_sites_passed": 3}, {"top_eV": 2.26, "neighbours_at_the_top_Å": "O 2.11, O 2.17, O 2.21, O 2.61", "next_site_eV": 0.86, "neighbours_there_Å": "O 2.18, O 2.21, O 2.22, O 2.25", "guest_moves_Å": 2.3, "film's_largest_move_Å": 1.7, "lesser_sites_passed": 3}, {"top_eV": 2.14, "neighbours_at_the_top_Å": "O 2.10, O 2.20, O 2.21, O 2.22, Zr 2.69", "next_site_eV": 0.97, "neighbours_there_Å": "O 2.14, O 2.19, O 2.21, O 2.26, Zr 2.70", "guest_moves_Å": 1.3, "film's_largest_move_Å": 1.7, "lesser_sites_passed": 1}, {"top_eV": 1.49, "neighbours_at_the_top_Å": "O 2.07, O 2.15, O 2.22, O 2.44, Zr 2.69", "next_site_eV": 0.78, "neighbours_there_Å": "O 2.08, O 2.14, O 2.33, O 2.34, O 2.65, Zr 2.67", "guest_moves_Å": 3.6, "film's_largest_move_Å": 0.7, "lesser_sites_passed": 3}, {"top_eV": 0.95, "top_is": "a site with next to no barrier beside it", "neighbours_at_the_top_Å": "O 2.11, O 2.14, O 2.15", "next_site_eV": 0.95, "neighbours_there_Å": "O 2.11, O 2.14, O 2.15", "guest_moves_Å": 0.8, "film's_largest_move_Å": 0.2}], "film's_bonds_changed_at_the_end": {"broken": {"Zr–O": 7}, "made": {"Zr–O": 6}}, "lasting_change_in_the_film_eV": 0.4}}}, "run_times": ["further relaxations at one charge, in r²SCAN at the searches' cutoff, in our DFT code, 3 runs (109 atoms): 97 to 113 s each on one H100.", "a stretch of the search for hops, in r²SCAN at the searches' cutoff, in our DFT code, 4 runs (109 atoms): 717 to 2,707 s each on one H100.", "bands that could complete a lower chain, in r²SCAN at the searches' cutoff, in our DFT code, 2 runs (109 atoms): 50 to 62 s each on one H100.", "single points in r²SCAN, with the search for lower states, in our DFT code, 9 runs (108 to 109 atoms): 125 to 594 s each on 8 vCPUs (AMD EPYC 9755).", "single points in r²SCAN, then r²SCAN+rVV10, then PBEsol, with the search for lower states, in our DFT code, 8 runs (109 atoms): 225 to 307 s each on 8 vCPUs (AMD EPYC 9755).", "single points in HSE06, then DD-PBE0, with the search for lower states, in our DFT code, 8 runs (109 atoms): 25 to 35 s each on one H100.", "relaxations of the film with the guest taken out, in r²SCAN at the searches' cutoff, in our DFT code, 3 runs (108 atoms): 128 to 279 s each on 4 vCPUs (AMD EPYC 9755).", "searches for saddles and their ends with a learned potential, and not DFT, 2 runs (109 atoms): 334 to 430 s each on one shared H100.", "saddles from proposed paths, in r²SCAN at the searches' cutoff, in our DFT code (109 atoms): 94 s on one H100."]}